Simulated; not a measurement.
{"formula": "Ca2B5O9Cl·H2O", "space_group": "P1", "property": "elastic stiffness", "method": {"name": "r²SCAN, from the stresses under strains of about 1% with the atoms relaxed, at 0 K", "program": "dft", "known_error": "In our tests of r²SCAN on semiconductors and insulators without moments, the bulk modulus was typically 6% from the measured one (167 crystals), and the shear modulus 4%, mostly too high (57)."}, "notes": ["The constants are the independent ones, in Voigt's notation, with x along a and y in the plane of a and b.", "The first three moduli are a polycrystal's, as Hill's means of Reuss's and Voigt's bounds, and they give the sound speeds and the Debye temperature. The hydrostatic bulk modulus is a single crystal's, in the limit of zero pressure. The minimum conductivity is Cahill's estimate of what vibrations alone would carry in the same solid fully disordered, at high temperature, and isn't the crystal's.", "An elastically stable crystal can still have unstable vibrations.", "The remaining notes are on the crystal's structure and ground state.", "The gap in r²SCAN is typically 20 to 30% too narrow, by our tests."], "values": {"bulk_modulus_GPa": 88.3, "shear_modulus_GPa": 51.9, "young_modulus_GPa": 130, "poisson_ratio": 0.25, "elastically_stable": true, "elastic_constants_GPa": {"C11": 227, "C12": 56.1, "C13": 57.0, "C22": 151, "C23": 34.6, "C33": 151, "C44": 25.2, "C55": 59.5, "C66": 71.6, "C14": -0.2, "C15": 0.4, "C16": -13.8, "C24": -10.1, "C25": 5.1, "C26": -6.7, "C34": -2.0, "C35": 6.5, "C36": 10.2, "C45": -0.4, "C46": -1.2, "C56": 2.9}, "density_g_per_cm3": 2.68, "hydrostatic_bulk_modulus_GPa": 85.0, "bulk_modulus_bounds_GPa": [85.0, 91.6], "shear_modulus_bounds_GPa": [47.2, 56.7], "universal_anisotropy_index": 1.1, "bulk_over_shear_modulus": 1.7, "young_moduli_along_x_y_z_GPa": [189, 130, 130], "linear_compressibilities_along_x_y_z_per_TPa": [1.99, 4.98, 4.8], "longitudinal_sound_speed_km_per_s": 7.67, "transverse_sound_speed_km_per_s": 4.4, "mean_sound_speed_km_per_s": 4.89, "debye_temperature_K": 670, "minimum_lattice_thermal_conductivity_W_per_m_K": 1.9}, "measured": ["Measured: density 2.71 g/cm³ (hilgardite, triclinic, single crystal).", "Measured: density 2.72 g/cm³ (parahilgardite, calculated from X-ray cell)."], "structure": {"cell": {"a": 6.272, "b": 6.464, "c": 6.563, "alpha": 74.04, "beta": 61.78, "gamma": 61.38}, "sites": [["Ca", "1a", 0, 0, 0], ["Ca", "1a", 0.1036, 0.5505, 0.5541], ["H", "1a", 0.6847, 0.5184, 1.0169], ["H", "1a", 0.9235, 0.4782, 0.0678], ["B", "1a", 0.0353, 0.0987, 0.5284], ["B", "1a", 0.3916, 0.997, 0.1326], ["B", "1a", 0.5037, 0.8779, 0.463], ["B", "1a", 0.6225, 0.4296, 0.5481], ["B", "1a", 0.6338, 0.0219, 0.6832], ["O", "1a", 0.1344, 0.0335, 0.2903], ["O", "1a", 0.2446, 0.0572, 0.5883], ["O", "1a", 0.4299, 0.9968, 0.9114], ["O", "1a", 0.469, 0.6551, 0.4997], ["O", "1a", 0.5208, 0.2694, 0.5897], ["O", "1a", 0.5857, 0.9441, 0.205], ["O", "1a", 0.7011, 0.8544, 0.5295], ["O", "1a", 0.8682, 0.3576, 0.5415], ["O", "1a", 0.8796, 0.969, 0.7006], ["O", "1a", 0.8769, 0.4339, 0.9694], ["Cl", "1a", 0.2901, 0.5296, 0.0806]], "relaxed_in": "r²SCAN", "starting_structure": "a measured one from the Crystallography Open Database"}, "ground_state": {"method": "r²SCAN", "program": "dft", "energy_above_hull_meV_per_atom": 0, "magnetic_order": "none"}, "run_times": {"this_property": ["r²SCAN relaxation in a fixed cell for the elastic constants, 13 runs (20 atoms, 120 k-points): from 15 s (1 step) to 47 s (8 steps) on 16 vCPUs (AMD EPYC), summing to 8.3 min."]}}